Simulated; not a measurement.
{"series": "Atoms on a site of S, in monolayer GaS", "what_changes": "what is put in", "about": "These values are gathered from the members' own records, and the series may have further members that aren't given here. A pair of members is compared in the methods that have both. The methods disagree on it if two put it in opposite orders, each by more than any stated margin, and it's otherwise too close to tell if one is within that margin. Signs are counted likewise. A percentage is null where the mean size is within the margin. Agreement between methods doesn't show that they're right.", "quantities": [{"quantity": "the neutral defect's formation energy, with every element from its own phase, in eV", "methods_and_checks": ["Plane-wave DFT, of single defects or pairs in free-standing monolayers, in cells of 72 to 252 sites at Γ, with no spin–orbit coupling. Each charge's lowest shape and spin was searched for, and charged cells are corrected to a lone defect. HSE06, r²SCAN+rVV10 and rev-vdW-DF2 are relaxed on their own lattices. The screened hybrid, whose exact exchange follows the sheet's screening, is a single point on HSE06's structure. X_Y is X on a site of Y, v a vacancy, ad an adatom and i an interstitial. The levels missed their lab check, by about 15% of the gap against 12 that were measured on substrates, and ordered those no better than chance. HSE06's type of doping was right in 24 of 26 cases. No formation energy was checked against a measurement."], "members": [{"member": "v_S", "HSE06": 3.03, "r²SCAN+rVV10": 3.02, "rev-vdW-DF2": 2.63}, {"member": "H_S", "HSE06": 3.44, "r²SCAN+rVV10": 3.4, "rev-vdW-DF2": 3.1}, {"member": "B_S", "note": "At the charge 0 the same atoms were 0.2 eV lower as another defect, in HSE06, which isn't counted.", "HSE06": 4.62, "r²SCAN+rVV10": 4.59, "rev-vdW-DF2": 4.26}, {"member": "C_S", "HSE06": 4.48, "r²SCAN+rVV10": 4.45, "rev-vdW-DF2": 4.22}, {"member": "N_S", "HSE06": 2.63, "r²SCAN+rVV10": 2.26, "rev-vdW-DF2": 2.21}, {"member": "O_S", "HSE06": -1.14, "r²SCAN+rVV10": -1.39, "rev-vdW-DF2": -1.41}, {"member": "F_S", "HSE06": -0.49, "r²SCAN+rVV10": -0.67, "rev-vdW-DF2": -0.76}, {"member": "Al_S", "HSE06": 4.33, "r²SCAN+rVV10": 4.47, "rev-vdW-DF2": 3.92}, {"member": "Si_S", "HSE06": 3.41, "r²SCAN+rVV10": 3.59, "rev-vdW-DF2": 3.15}, {"member": "P_S", "HSE06": 2.11, "r²SCAN+rVV10": 2.09, "rev-vdW-DF2": 1.98}, {"member": "Cl_S", "HSE06": 1.4, "r²SCAN+rVV10": 1.16, "rev-vdW-DF2": 1.06}, {"member": "Ti_S", "note": "At the charge 0 the same atoms were 0.3 eV lower as another defect, in HSE06, which isn't counted.", "HSE06": 4.0, "r²SCAN+rVV10": 4.3, "rev-vdW-DF2": 4.22}, {"member": "Ni_S", "note": "Its reservoir is a metal that HSE06 suits poorly. At the charge 0 the same atoms were 1.1 eV lower as another defect, in HSE06, which isn't counted.", "HSE06": 3.44, "r²SCAN+rVV10": 3.73, "rev-vdW-DF2": 3.2}, {"member": "Ga_S", "HSE06": 3.9, "r²SCAN+rVV10": 3.96, "rev-vdW-DF2": 3.58}, {"member": "Ge_S", "note": "At the charge 0, r²SCAN+rVV10 has another shape or spin than HSE06, and rev-vdW-DF2 starts from that.", "HSE06": 3.32, "r²SCAN+rVV10": 3.45, "rev-vdW-DF2": 3.1}, {"member": "As_S", "HSE06": 2.16, "r²SCAN+rVV10": 2.19, "rev-vdW-DF2": 2.08}, {"member": "Se_S", "HSE06": 0.16, "r²SCAN+rVV10": 0.24, "rev-vdW-DF2": 0.25}, {"member": "Br_S", "HSE06": 1.78, "r²SCAN+rVV10": 1.82, "rev-vdW-DF2": 1.68}, {"member": "Y_S", "note": "At the charge 0 the same atoms were 0.8 eV lower as another defect, in HSE06, which isn't counted.", "HSE06": 3.25, "r²SCAN+rVV10": 3.19, "rev-vdW-DF2": 2.86}, {"member": "Pd_S", "note": "Its reservoir is a metal that HSE06 suits poorly. At the charge 0 the same atoms were 0.1 eV lower as another defect, in HSE06, which isn't counted.", "HSE06": 1.96, "r²SCAN+rVV10": 2.42, "rev-vdW-DF2": 2.12}, {"member": "In_S", "HSE06": 3.79, "r²SCAN+rVV10": 3.79, "rev-vdW-DF2": 3.23}, {"member": "Sn_S", "note": "At the charge 0, r²SCAN+rVV10 has another shape or spin than HSE06, and rev-vdW-DF2 starts from that.", "HSE06": 3.87, "r²SCAN+rVV10": 3.92, "rev-vdW-DF2": 3.32}, {"member": "Sb_S", "HSE06": 2.82, "r²SCAN+rVV10": 2.89, "rev-vdW-DF2": 2.65}, {"member": "Te_S", "HSE06": 0.84, "r²SCAN+rVV10": 0.97, "rev-vdW-DF2": 0.9}, {"member": "I_S", "HSE06": 2.41, "r²SCAN+rVV10": 2.49, "rev-vdW-DF2": 2.28}, {"member": "Pt_S", "note": "Its reservoir is a metal that HSE06 suits poorly. At the charge 0 the same atoms were 0.8 eV lower as another defect, in HSE06, which isn't counted.", "HSE06": 2.01, "r²SCAN+rVV10": 2.38, "rev-vdW-DF2": 2.09}, {"member": "Bi_S", "HSE06": 3.08, "r²SCAN+rVV10": 3.11, "rev-vdW-DF2": 2.81}], "agreement": {"margin": 0.1, "all methods": {"on_each_member's_sign": {"agree": 27, "disagree": 0}, "on_each_pair's_order": {"agree": 320, "disagree": 7, "too_close_to_tell": 24}}, "r²SCAN+rVV10 against HSE06": {"on_each_member's_sign": {"agree": 27, "disagree": 0}, "on_each_pair's_order": {"agree": 327, "disagree": 6, "too_close_to_tell": 18}, "mean_difference": 0.0448, "mean_absolute_difference_as_percent_of_the_mean_size": 5.0, "mean_absolute_difference_in_changes_between_members_as_percent_of_their_mean_size": 12.4}, "rev-vdW-DF2 against HSE06": {"on_each_member's_sign": {"agree": 27, "disagree": 0}, "on_each_pair's_order": {"agree": 324, "disagree": 2, "too_close_to_tell": 25}, "mean_difference": -0.218, "mean_absolute_difference_as_percent_of_the_mean_size": 9.6, "mean_absolute_difference_in_changes_between_members_as_percent_of_their_mean_size": 14.1}}}, {"quantity": "the (+1/0) level, in eV above the middle of each method's own gap", "methods_and_checks": ["Plane-wave DFT, of single defects or pairs in free-standing monolayers, in cells of 72 to 252 sites at Γ, with no spin–orbit coupling. Each charge's lowest shape and spin was searched for, and charged cells are corrected to a lone defect. HSE06, r²SCAN+rVV10 and rev-vdW-DF2 are relaxed on their own lattices. The screened hybrid, whose exact exchange follows the sheet's screening, is a single point on HSE06's structure. X_Y is X on a site of Y, v a vacancy, ad an adatom and i an interstitial. The levels missed their lab check, by about 15% of the gap against 12 that were measured on substrates, and ordered those no better than chance. HSE06's type of doping was right in 24 of 26 cases. No formation energy was checked against a measurement."], "members": [{"member": "v_S", "note": "HSE06's gap is 3.24 eV.", "HSE06": -1.14, "screened hybrid": -1.14, "r²SCAN+rVV10": -1.28, "rev-vdW-DF2": -1.19}, {"member": "H_S", "note": "HSE06's gap is 3.24 eV.", "HSE06": 0.02, "screened hybrid": -0.04, "r²SCAN+rVV10": -0.14, "rev-vdW-DF2": -0.09}, {"member": "B_S", "note": "HSE06's gap is 3.24 eV. At the charge +1, r²SCAN+rVV10 has another shape or spin than HSE06, and rev-vdW-DF2 starts from that. At the charge 0 the same atoms were 0.2 eV lower as another defect, in HSE06, which isn't counted.", "HSE06": -0.74, "screened hybrid": -0.85, "r²SCAN+rVV10": -0.9, "rev-vdW-DF2": -0.88}, {"member": "C_S", "note": "HSE06's gap is 3.24 eV.", "HSE06": -1.42, "screened hybrid": -1.43, "r²SCAN+rVV10": -1.46, "rev-vdW-DF2": -1.37}, {"member": "N_S", "note": "HSE06's gap is 3.24 eV.", "screened hybrid": -1.26, "r²SCAN+rVV10": -1.44, "rev-vdW-DF2": -1.27}, {"member": "O_S", "note": "No such level was found in or near the gap."}, {"member": "F_S", "note": "HSE06's gap is 3.24 eV. At the charge +1, r²SCAN+rVV10 has another shape or spin than HSE06, and rev-vdW-DF2 starts from that.", "HSE06": 0.18, "screened hybrid": 0.1, "r²SCAN+rVV10": 0.07, "rev-vdW-DF2": 0.1}, {"member": "Al_S", "note": "HSE06's gap is 3.24 eV.", "HSE06": -0.61, "screened hybrid": -0.62, "r²SCAN+rVV10": -0.65, "rev-vdW-DF2": -0.68}, {"member": "Si_S", "note": "HSE06's gap is 3.24 eV.", "HSE06": -1.34, "screened hybrid": -1.36, "r²SCAN+rVV10": -1.36, "rev-vdW-DF2": -1.29}, {"member": "P_S", "note": "HSE06's gap is 3.24 eV.", "HSE06": -1.57, "screened hybrid": -1.61, "r²SCAN+rVV10": -1.51, "rev-vdW-DF2": -1.31}, {"member": "Cl_S", "note": "HSE06's gap is 3.24 eV.", "HSE06": 0.55, "screened hybrid": 0.52, "r²SCAN+rVV10": 0.44, "rev-vdW-DF2": 0.47}, {"member": "Ti_S", "note": "HSE06's gap is 3.24 eV. At the charge 0 the same atoms were 0.3 eV lower as another defect, in HSE06, which isn't counted.", "HSE06": -0.58, "screened hybrid": -0.6, "r²SCAN+rVV10": -0.7, "rev-vdW-DF2": -0.77}, {"member": "Ni_S", "note": "HSE06's gap is 3.24 eV. At the charge +1 the same atoms were 2.0 eV lower as another defect, in r²SCAN+rVV10's rough search, which isn't counted. At the charge 0 the same atoms were 1.1 eV lower as another defect, in HSE06, which isn't counted.", "HSE06": -1.06, "screened hybrid": -1.22, "r²SCAN+rVV10": -1.62, "rev-vdW-DF2": -1.48}, {"member": "Ga_S", "note": "HSE06's gap is 3.24 eV. At the charge +1 the same atoms were 0.2 eV lower as another defect, in r²SCAN+rVV10's rough search, which isn't counted.", "HSE06": -0.79, "screened hybrid": -0.86, "r²SCAN+rVV10": -0.88, "rev-vdW-DF2": -0.84}, {"member": "Ge_S", "note": "HSE06's gap is 3.24 eV. At the charge 0, r²SCAN+rVV10 has another shape or spin than HSE06, and rev-vdW-DF2 starts from that.", "HSE06": -1.33, "screened hybrid": -1.35, "r²SCAN+rVV10": -1.38}, {"member": "As_S", "note": "HSE06's gap is 3.24 eV.", "HSE06": -1.52, "screened hybrid": -1.58, "r²SCAN+rVV10": -1.49, "rev-vdW-DF2": -1.31}, {"member": "Se_S", "note": "HSE06's gap is 3.24 eV. In HSE06 and the screened hybrid the perfect sheet's own level for trapped holes is deeper than this one or within 0.2 eV of it, so in this step the defect holds them little better, if at all.", "HSE06": -1.9, "screened hybrid": -1.92}, {"member": "Br_S", "note": "HSE06's gap is 3.24 eV.", "HSE06": 0.59, "screened hybrid": 0.56, "r²SCAN+rVV10": 0.47, "rev-vdW-DF2": 0.49}, {"member": "Y_S", "note": "HSE06's gap is 3.24 eV. At the charge 0 the same atoms were 0.8 eV lower as another defect, in HSE06, which isn't counted.", "HSE06": -0.3, "screened hybrid": -0.38, "r²SCAN+rVV10": -0.43, "rev-vdW-DF2": -0.24}, {"member": "Pd_S", "note": "HSE06's gap is 3.24 eV. At the charge 0 the same atoms were 0.1 eV lower as another defect, in HSE06, which isn't counted.", "HSE06": -1.67, "screened hybrid": -1.68, "r²SCAN+rVV10": -1.62, "rev-vdW-DF2": -1.47}, {"member": "In_S", "note": "HSE06's gap is 3.24 eV. At the charge +1 the same atoms were 1.1 eV lower as another defect, in HSE06, which isn't counted."}, {"member": "Sn_S", "note": "HSE06's gap is 3.24 eV. At the charge 0, r²SCAN+rVV10 has another shape or spin than HSE06, and rev-vdW-DF2 starts from that.", "HSE06": -0.97, "screened hybrid": -1.16, "r²SCAN+rVV10": -0.97, "rev-vdW-DF2": -0.91}, {"member": "Sb_S", "note": "HSE06's gap is 3.24 eV.", "HSE06": -1.26, "screened hybrid": -1.44, "r²SCAN+rVV10": -1.5, "rev-vdW-DF2": -1.36}, {"member": "Te_S", "note": "HSE06's gap is 3.24 eV. In HSE06 and the screened hybrid the perfect sheet's own level for trapped holes is deeper than this one or within 0.2 eV of it, so in this step the defect holds them little better, if at all.", "HSE06": -1.87, "screened hybrid": -1.88, "r²SCAN+rVV10": -1.73, "rev-vdW-DF2": -1.55}, {"member": "I_S", "note": "HSE06's gap is 3.24 eV.", "HSE06": 0.62, "screened hybrid": 0.59, "r²SCAN+rVV10": 0.5, "rev-vdW-DF2": 0.51}, {"member": "Pt_S", "note": "HSE06's gap is 3.24 eV. In HSE06 and the screened hybrid the perfect sheet's own level for trapped holes is deeper than this one or within 0.2 eV of it, so in this step the defect holds them little better, if at all. At the charge 0 the same atoms were 0.8 eV lower as another defect, in HSE06, which isn't counted.", "HSE06": -1.85, "screened hybrid": -1.87, "r²SCAN+rVV10": -1.71, "rev-vdW-DF2": -1.53}, {"member": "Bi_S", "note": "HSE06's gap is 3.24 eV. At the charge +1, r²SCAN+rVV10 has another shape or spin than HSE06, and rev-vdW-DF2 starts from that.", "HSE06": -1.28, "screened hybrid": -1.45, "r²SCAN+rVV10": -1.33, "rev-vdW-DF2": -1.26}]}, {"quantity": "the (0/-1) level, in eV above the middle of each method's own gap", "methods_and_checks": ["Plane-wave DFT, of single defects or pairs in free-standing monolayers, in cells of 72 to 252 sites at Γ, with no spin–orbit coupling. Each charge's lowest shape and spin was searched for, and charged cells are corrected to a lone defect. HSE06, r²SCAN+rVV10 and rev-vdW-DF2 are relaxed on their own lattices. The screened hybrid, whose exact exchange follows the sheet's screening, is a single point on HSE06's structure. X_Y is X on a site of Y, v a vacancy, ad an adatom and i an interstitial. The levels missed their lab check, by about 15% of the gap against 12 that were measured on substrates, and ordered those no better than chance. HSE06's type of doping was right in 24 of 26 cases. No formation energy was checked against a measurement."], "members": [{"member": "v_S", "note": "HSE06's gap is 3.24 eV.", "HSE06": 1.01, "screened hybrid": 0.94, "r²SCAN+rVV10": 0.89, "rev-vdW-DF2": 0.89}, {"member": "H_S", "note": "HSE06's gap is 3.24 eV.", "HSE06": 0.33, "screened hybrid": 0.32, "r²SCAN+rVV10": 0.28, "rev-vdW-DF2": 0.23}, {"member": "B_S", "note": "HSE06's gap is 3.24 eV. At the charge 0 the same atoms were 0.2 eV lower as another defect, in HSE06, which isn't counted.", "HSE06": -0.19, "screened hybrid": -0.31, "r²SCAN+rVV10": -0.29, "rev-vdW-DF2": -0.18}, {"member": "C_S", "note": "HSE06's gap is 3.24 eV.", "HSE06": 0.25, "screened hybrid": 0.04, "r²SCAN+rVV10": 0.04, "rev-vdW-DF2": 0.26}, {"member": "N_S", "note": "HSE06's gap is 3.24 eV.", "HSE06": -0.18, "screened hybrid": -0.15, "r²SCAN+rVV10": -0.17, "rev-vdW-DF2": -0.14}, {"member": "O_S", "note": "HSE06's gap is 3.24 eV.", "HSE06": 1.81, "screened hybrid": 1.88, "r²SCAN+rVV10": 1.64, "rev-vdW-DF2": 1.41}, {"member": "F_S", "note": "HSE06's gap is 3.24 eV.", "HSE06": 0.66, "screened hybrid": 0.68, "r²SCAN+rVV10": 0.56, "rev-vdW-DF2": 0.48}, {"member": "Al_S", "note": "HSE06's gap is 3.24 eV.", "HSE06": 0.31, "screened hybrid": 0.23, "r²SCAN+rVV10": 0.24, "rev-vdW-DF2": 0.25}, {"member": "Si_S", "note": "HSE06's gap is 3.24 eV.", "HSE06": 0.62, "screened hybrid": 0.44, "r²SCAN+rVV10": 0.35, "rev-vdW-DF2": 0.54}, {"member": "P_S", "note": "HSE06's gap is 3.24 eV.", "HSE06": -0.25, "screened hybrid": -0.23, "r²SCAN+rVV10": -0.28, "rev-vdW-DF2": -0.26}, {"member": "Cl_S", "note": "HSE06's gap is 3.24 eV.", "HSE06": 0.78, "screened hybrid": 0.85, "r²SCAN+rVV10": 0.69, "rev-vdW-DF2": 0.53}, {"member": "Ti_S", "note": "HSE06's gap is 3.24 eV. At the charge 0 the same atoms were 0.3 eV lower as another defect, in HSE06, which isn't counted.", "HSE06": 1.0, "screened hybrid": 1.02, "r²SCAN+rVV10": 0.86, "rev-vdW-DF2": 0.62}, {"member": "Ni_S", "note": "HSE06's gap is 3.24 eV. At the charge 0 the same atoms were 1.1 eV lower as another defect, in HSE06, which isn't counted.", "HSE06": 1.07, "screened hybrid": 1.03, "r²SCAN+rVV10": 1.09}, {"member": "Ga_S", "note": "HSE06's gap is 3.24 eV.", "HSE06": 0.17, "screened hybrid": 0.15, "r²SCAN+rVV10": 0.14, "rev-vdW-DF2": 0.15}, {"member": "Ge_S", "note": "HSE06's gap is 3.24 eV. At the charge 0, r²SCAN+rVV10 has another shape or spin than HSE06, and rev-vdW-DF2 starts from that.", "HSE06": 0.47, "screened hybrid": 0.32, "r²SCAN+rVV10": 0.27, "rev-vdW-DF2": 0.34}, {"member": "As_S", "note": "HSE06's gap is 3.24 eV.", "HSE06": -0.29, "screened hybrid": -0.27, "r²SCAN+rVV10": -0.34, "rev-vdW-DF2": -0.32}, {"member": "Se_S", "note": "No such level was found in or near the gap."}, {"member": "Br_S", "note": "HSE06's gap is 3.24 eV.", "HSE06": 0.78, "screened hybrid": 0.88, "r²SCAN+rVV10": 0.69, "rev-vdW-DF2": 0.53}, {"member": "Y_S", "note": "HSE06's gap is 3.24 eV. At the charge 0 the same atoms were 0.8 eV lower as another defect, in HSE06, which isn't counted.", "HSE06": 0.74, "screened hybrid": 0.79, "r²SCAN+rVV10": 0.71, "rev-vdW-DF2": 0.52}, {"member": "Pd_S", "note": "HSE06's gap is 3.24 eV. At the charge 0 the same atoms were 0.1 eV lower as another defect, in HSE06, which isn't counted.", "HSE06": 1.49, "screened hybrid": 1.48, "r²SCAN+rVV10": 1.44, "rev-vdW-DF2": 1.35}, {"member": "In_S", "note": "HSE06's gap is 3.24 eV.", "HSE06": 0.67, "screened hybrid": 0.65, "r²SCAN+rVV10": 0.58, "rev-vdW-DF2": 0.54}, {"member": "Sn_S", "note": "HSE06's gap is 3.24 eV. At the charge 0, r²SCAN+rVV10 has another shape or spin than HSE06, and rev-vdW-DF2 starts from that. At the charge -1, r²SCAN+rVV10 has another shape or spin than HSE06, and rev-vdW-DF2 starts from that.", "HSE06": 0.34, "screened hybrid": 0.28, "r²SCAN+rVV10": 0.22, "rev-vdW-DF2": 0.31}, {"member": "Sb_S", "note": "HSE06's gap is 3.24 eV.", "HSE06": -0.36, "screened hybrid": -0.33, "r²SCAN+rVV10": -0.41, "rev-vdW-DF2": -0.39}, {"member": "Te_S", "note": "No such level was found in or near the gap."}, {"member": "I_S", "note": "HSE06's gap is 3.24 eV.", "HSE06": 0.72, "screened hybrid": 0.82, "r²SCAN+rVV10": 0.62, "rev-vdW-DF2": 0.46}, {"member": "Pt_S", "note": "HSE06's gap is 3.24 eV. At the charge 0 the same atoms were 0.8 eV lower as another defect, in HSE06, which isn't counted.", "HSE06": 1.55, "screened hybrid": 1.54, "r²SCAN+rVV10": 1.5, "rev-vdW-DF2": 1.42}, {"member": "Bi_S", "note": "HSE06's gap is 3.24 eV.", "HSE06": -0.34, "screened hybrid": -0.36, "r²SCAN+rVV10": -0.32, "rev-vdW-DF2": -0.3}]}]}